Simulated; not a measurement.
{"material": "amorphous SiO₂/largely crystalline HfO₂ with an oxide layer of V", "family": "dipole layers between amorphous silica and largely crystalline hafnia", "design": {"dopant": "V", "codopant": null, "share": 50}, "added_cations_1e14_per_cm2": {"V": 7.26}, "method": "Learned potentials made this structure. NEP89 quenched the two films, and PET-MAD relaxed them, and then, with every mass set to 25 u, melted the middle of the stack at 5000 K, held it at 3200 K for 4.5 ps, cooled it to 1400 K in 9 ps and then to 100 K, and relaxed it. r²SCAN at 500 eV (PAW, Γ point, dipole correction) then relaxed it for up to 12 steps, towards 0.12 eV/Å. Atoms tagged 0 stayed where the potentials put them, and those tagged 2 moved as one body. The undoped stacks' and crystalline oxides' values were calculated beforehand in the DFT code, with the same PAW files. A threshold shift is the vacuum step of a blank, which is the same stack with a layer of HfO₂, less this stack's.", "check_against_measurements": "This method missed its check: for six elements, differences between mean shifts were 0.32 V off, where 0.25 was allowed and predicting no change gives 0.44. That supports a large change's direction, and not its size. The other quantities are unchecked. No measured shift was compared for V.", "limits": "There is no silicon channel, gate metal or fixed charge, and the layer was put at the interface by hand. The potentials have no explicit long-range electrostatics. PET-MAD's energies favour large dipoles more than r²SCAN's do, so it probably exaggerates differences between layers. The slab's free faces can set its gap. The melt's height is fixed by an assumed volume for each oxide, which the added thickness mostly repeats.", "note": "This is one small glass. Its step scatters from glass to glass by 0.6 to 1.2 V, depending on the layer, so only the mean of many is a prediction. A state's shares are as the DFT code divides it among the atoms, and another division would give other shares.", "zero_of_the_shifts": "The blank only adds HfO₂ to HfO₂, which should shift nothing, yet its vacuum step lies 0.26 ± 0.05 V from that of the stack with no layer, for an unknown cause. So the zero of these shifts is unsure by about that much, and those from the blank were mostly more negative than the measured ones.", "threshold_shift_of_all_cells_V": {"mean": -0.254, "standard_error": 0.067, "cells": 125, "mean_from_the_stack_with_no_layer": 0.003}, "r2SCAN": {"vacuum_step_hafnia_less_silica_eV": -2.118, "slab_gap_eV": 2.328, "highest_filled_state_shares": {"O": 0.95, "Si": 0.0, "Hf": 0.04, "V": 0.01}, "lowest_empty_state_shares": {"O": 0.23, "Si": 0.0, "Hf": 0.02, "V": 0.75}, "threshold_shift_V": 0.174, "largest_force_left_eV_per_angstrom": 0.088, "dopants": {"V": {"effective_coordination_number": 3.78, "oxygen_bond_angstrom": 1.715, "share_of_its_oxygens_on_Si": 0.27, "share_of_its_oxygens_on_Hf": 0.5}}, "Si_O_Si_bridges": 42, "oxygens_on_one_Si": 12, "O_O_bonds": 0}, "structure_from_the_learned_potentials": {"cell_angstrom": [10.5, 10.5, 30.0], "elements": "O O O O O Si Si O Si Si Si Si O O O O O O Si O O O Si O Si Si O Si Si O O O O O O Si O O O O Si O O O O Si Si Si O O O Si Si Si O O O O O O O Si O O O Si O O Si Si O O Hf Hf O Hf Hf O Hf O O O O O Hf O O O O Hf O O Hf Hf Hf Hf Hf O Hf O O Hf Hf O O O O O O O O Hf O O Hf O Hf O O O O O Hf O O Hf O O O O O Hf O O O O Hf O Hf O O O Hf O V O V V O O O O O O O O O O V O O O O V V O V V O O O O", "tags": "1110001010101101001111000100110001011100111010110101001111011100011100002121211222111211111221211111222121112222222222212111111221222111211212221111111111111111111111111111", "positions_angstrom": [[7.224, 0.682, 9.696], [1.322, 7.689, 9.885], [10.114, 8.726, 12.857], [3.056, 2.138, 5.316], [9.836, 2.84, 7.608], [6.588, 8.017, 8.565], [8.979, 7.811, 13.626], [6.633, 6.939, 7.361], [2.808, 8.19, 9.409], [5.746, 5.693, 6.873], [7.628, 2.799, 13.374], [9.728, 3.36, 6.054], [9.219, 9.822, 10.592], [3.757, 3.259, 11.939], [7.892, 8.933, 8.41], [2.455, 1.156, 11.082], [4.562, 0.267, 6.483], [6.863, 2.815, 7.548], [6.791, 6.787, 11.533], [1.213, 3.345, 11.884], [7.224, 2.124, 11.963], [6.558, 7.46, 10.077], [1.737, 2.535, 6.149], [1.404, 1.349, 7.225], [3.181, 6.99, 6.728], [0.995, 6.083, 9.996], [0.522, 5.616, 8.558], [4.098, 9.515, 7.35], [9.534, 10.111, 12.169], [3.502, 8.264, 13.354], [2.936, 9.624, 8.501], [5.341, 8.984, 8.239], [10.031, 4.957, 6.179], [0.062, 0.89, 12.186], [1.696, 6.51, 6.327], [0.988, 1.819, 11.234], [3.648, 7.974, 10.786], [3.481, 9.902, 15.593], [3.284, 7.019, 8.363], [5.412, 4.876, 8.234], [3.736, 1.597, 11.948], [0.464, 1.791, 9.714], [9.097, 3.548, 10.318], [1.871, 3.975, 6.918], [2.394, 5.139, 17.431], [6.883, 3.196, 5.954], [10.385, 6.19, 15.592], [2.554, 4.351, 11.712], [3.531, 8.483, 6.227], [3.763, 6.669, 19.224], [0.426, 2.668, 5.193], [3.806, 7.153, 12.208], [5.512, 3.273, 8.348], [0.095, 1.511, 8.181], [10.343, 5.844, 11.126], [8.911, 3.751, 13.034], [2.258, 5.069, 10.28], [9.591, 6.402, 14.192], [6.562, 4.777, 5.824], [5.656, 1.757, 21.002], [5.048, 0.901, 11.308], [8.461, 10.22, 9.213], [9.449, 0.382, 8.083], [4.343, 6.039, 6.148], [8.344, 2.953, 5.346], [6.374, 1.617, 10.701], [5.727, 2.852, 9.868], [2.936, 5.758, 12.524], [0.892, 5.282, 7.019], [4.426, 1.811, 6.106], [4.299, 2.592, 7.53], [5.72, 2.302, 5.258], [7.382, 1.881, 24.376], [0.272, 2.822, 20.685], [2.129, 0.737, 24.796], [9.343, 5.496, 18.749], [3.881, 1.888, 24.376], [0.533, 1.171, 19.24], [7.445, 10.325, 14.946], [2.126, 5.991, 24.804], [0.378, 3.141, 22.797], [9.129, 8.431, 24.745], [5.826, 7.072, 20.64], [8.437, 7.355, 17.797], [3.84, 2.801, 20.752], [5.634, 0.737, 24.799], [2.152, 9.921, 18.271], [5.856, 6.607, 17.727], [2.194, 9.607, 20.874], [9.15, 0.474, 18.804], [2.076, 1.836, 21.001], [0.376, 5.666, 22.989], [3.877, 7.141, 24.374], [0.238, 8.067, 20.549], [9.13, 9.799, 23.267], [5.491, 5.471, 19.413], [7.478, 8.374, 20.713], [6.551, 6.144, 15.013], [7.383, 3.162, 20.671], [4.66, 9.068, 18.831], [9.127, 5.989, 24.807], [0.378, 1.884, 24.377], [5.63, 9.802, 23.271], [3.757, 1.192, 19.285], [5.629, 5.993, 24.803], [2.06, 7.094, 20.942], [5.696, 9.94, 14.085], [9.137, 4.189, 21.189], [7.381, 0.416, 22.979], [5.628, 3.179, 24.751], [9.13, 3.176, 24.759], [2.128, 9.805, 23.267], [2.126, 8.432, 24.74], [0.378, 8.392, 22.787], [7.38, 7.138, 24.376], [0.378, 0.419, 22.981], [9.128, 4.548, 23.284], [7.388, 3.139, 22.798], [5.625, 8.433, 24.746], [6.557, 3.86, 16.519], [3.88, 8.393, 22.788], [7.423, 9.897, 19.303], [2.108, 5.482, 19.534], [9.738, 5.292, 16.76], [2.116, 4.308, 21.168], [5.634, 0.384, 19.521], [0.148, 7.711, 16.239], [7.384, 8.388, 22.789], [3.878, 5.665, 22.991], [4.1, 4.834, 15.275], [3.882, 0.419, 22.983], [5.629, 4.553, 23.281], [2.131, 3.178, 24.751], [3.5, 0.948, 13.416], [8.892, 1.791, 20.366], [8.768, 2.067, 17.483], [0.377, 7.14, 24.373], [8.936, 7.001, 20.395], [3.91, 8.107, 20.632], [9.128, 0.732, 24.797], [9.227, 9.471, 21.162], [7.381, 5.665, 22.99], [2.126, 4.552, 23.28], [3.881, 3.141, 22.794], [2.142, 0.37, 19.542], [0.508, 6.678, 19.034], [2.866, 5.809, 16.022], [7.126, 2.297, 17.119], [5.551, 9.572, 21.142], [1.393, 5.765, 15.1], [3.55, 7.348, 16.382], [10.147, 9.129, 18.708], [8.265, 10.415, 13.108], [5.649, 4.324, 21.162], [8.75, 10.113, 16.851], [6.372, 0.914, 16.608], [7.779, 1.887, 14.699], [6.59, 2.174, 18.814], [9.066, 4.615, 11.462], [7.468, 5.338, 11.246], [7.445, 4.708, 19.208], [0.356, 4.138, 19.179], [8.422, 8.526, 14.981], [5.887, 4.724, 15.112], [9.414, 8.51, 17.156], [5.981, 8.855, 16.47], [3.985, 9.859, 14.096], [4.962, 8.006, 17.362], [7.81, 7.553, 12.524], [3.926, 4.138, 19.262], [5.35, 6.647, 12.246], [6.345, 3.791, 13.733]]}, "structure_after_r2SCAN": {"cell_angstrom": [10.5, 10.5, 30.0], "elements": "O O O O O Si Si O Si Si Si Si O O O O O O Si O O O Si O Si Si O Si Si O O O O O O Si O O O O Si O O O O Si Si Si O O O Si Si Si O O O O O O O Si O O O Si O O Si Si O O Hf Hf O Hf Hf O Hf O O O O O Hf O O O O Hf O O Hf Hf Hf Hf Hf O Hf O O Hf Hf O O O O O O O O Hf O O Hf O Hf O O O O O Hf O O Hf O O O O O Hf O O O O Hf O Hf O O O Hf O V O V V O O O O O O O O O O V O O O O V V O V V O O O O", "tags": "1110001010101101001111000100110001011100111010110101001111011100011100002121211222111211111221211111222121112222222222212111111221222111211212221111111111111111111111111111", "positions_angstrom": [[7.186, 0.665, 9.656], [1.342, 7.711, 9.877], [10.201, 8.77, 12.74], [3.056, 2.138, 5.316], [9.836, 2.84, 7.608], [6.588, 8.017, 8.565], [9.054, 7.87, 13.484], [6.633, 6.939, 7.361], [2.82, 8.204, 9.389], [5.746, 5.693, 6.873], [7.69, 2.842, 13.267], [9.728, 3.36, 6.054], [9.242, 9.903, 10.565], [3.804, 3.332, 11.978], [7.892, 8.933, 8.41], [2.543, 1.247, 11.039], [4.562, 0.267, 6.483], [6.863, 2.815, 7.548], [6.842, 6.84, 11.525], [1.271, 3.407, 11.845], [7.356, 2.112, 11.872], [6.572, 7.444, 10.058], [1.737, 2.535, 6.149], [1.404, 1.349, 7.225], [3.181, 6.99, 6.728], [1.046, 6.102, 9.97], [0.522, 5.616, 8.558], [4.098, 9.515, 7.35], [9.632, 10.185, 12.118], [3.586, 8.363, 13.27], [2.936, 9.624, 8.501], [5.341, 8.984, 8.239], [10.031, 4.957, 6.179], [0.179, 0.935, 12.156], [1.696, 6.51, 6.327], [1.065, 1.882, 11.193], [3.696, 8.013, 10.739], [3.872, 9.814, 15.594], [3.284, 7.019, 8.363], [5.412, 4.876, 8.234], [3.778, 1.676, 11.974], [0.489, 1.822, 9.702], [9.166, 3.646, 10.288], [1.871, 3.975, 6.918], [2.464, 5.31, 17.089], [6.883, 3.196, 5.954], [10.458, 6.189, 15.335], [2.612, 4.419, 11.693], [3.531, 8.483, 6.227], [3.896, 6.947, 18.808], [0.426, 2.668, 5.193], [3.869, 7.214, 12.153], [5.512, 3.273, 8.348], [0.095, 1.511, 8.181], [10.441, 5.883, 11.15], [9.04, 3.708, 13.006], [2.33, 5.109, 10.246], [9.588, 6.412, 13.972], [6.562, 4.777, 5.824], [5.823, 2.015, 20.526], [5.1, 0.963, 11.383], [8.449, 10.231, 9.192], [9.449, 0.382, 8.083], [4.343, 6.039, 6.148], [8.344, 2.953, 5.346], [6.4, 1.628, 10.678], [5.728, 2.862, 9.872], [2.986, 5.84, 12.487], [0.892, 5.282, 7.019], [4.426, 1.811, 6.106], [4.299, 2.592, 7.53], [5.72, 2.302, 5.258], [7.539, 2.201, 23.921], [0.445, 3.048, 20.258], [2.286, 1.057, 24.34], [9.49, 5.663, 18.544], [4.038, 2.208, 23.92], [0.713, 1.414, 18.821], [7.509, 10.363, 14.879], [2.283, 6.311, 24.348], [0.536, 3.461, 22.342], [9.286, 8.751, 24.29], [5.971, 7.358, 20.201], [8.582, 7.562, 17.512], [4.022, 3.061, 20.312], [5.791, 1.057, 24.344], [2.318, 10.112, 17.894], [5.941, 6.875, 17.31], [2.397, 9.923, 20.474], [9.352, 0.614, 18.494], [2.255, 2.102, 20.582], [0.534, 5.986, 22.533], [4.034, 7.461, 23.918], [0.379, 8.328, 20.142], [9.287, 10.118, 22.811], [5.619, 5.744, 18.986], [7.59, 8.654, 20.276], [6.496, 6.303, 14.702], [7.512, 3.422, 20.223], [4.845, 9.308, 18.324], [9.284, 6.309, 24.351], [0.535, 2.204, 23.921], [5.788, 10.122, 22.815], [3.907, 1.468, 18.816], [5.786, 6.313, 24.347], [2.224, 7.409, 20.529], [5.791, 10.06, 13.81], [9.306, 4.521, 20.67], [7.539, 0.736, 22.523], [5.786, 3.499, 24.295], [9.287, 3.496, 24.303], [2.285, 10.125, 22.812], [2.283, 8.752, 24.284], [0.535, 8.712, 22.331], [7.537, 7.458, 23.92], [0.535, 0.739, 22.525], [9.286, 4.868, 22.828], [7.546, 3.459, 22.342], [5.782, 8.753, 24.29], [6.751, 4.056, 16.204], [4.037, 8.713, 22.332], [7.567, 10.147, 18.88], [2.264, 5.759, 19.145], [9.798, 5.368, 16.535], [2.305, 4.589, 20.756], [5.806, 0.684, 18.939], [0.287, 7.731, 15.92], [7.541, 8.708, 22.334], [4.035, 5.985, 22.535], [4.174, 4.745, 15.038], [4.04, 0.739, 22.528], [5.786, 4.873, 22.825], [2.288, 3.498, 24.295], [3.502, 1.004, 13.437], [9.055, 2.07, 19.96], [8.92, 2.264, 17.182], [0.534, 7.46, 23.917], [9.076, 7.288, 20.079], [4.064, 8.416, 20.183], [9.285, 1.052, 24.341], [9.389, 9.819, 20.67], [7.538, 5.985, 22.534], [2.283, 4.872, 22.824], [4.038, 3.461, 22.338], [2.32, 0.637, 19.11], [0.621, 6.883, 18.706], [2.944, 5.836, 15.631], [7.321, 2.453, 16.722], [5.685, 9.873, 20.657], [1.417, 5.72, 14.764], [3.712, 7.326, 15.919], [10.355, 9.307, 18.298], [8.417, 10.522, 13.109], [5.782, 4.598, 20.734], [8.959, 10.323, 16.532], [6.456, 0.967, 16.594], [7.713, 1.98, 14.657], [6.727, 2.538, 18.408], [9.177, 4.662, 11.478], [7.592, 5.416, 11.339], [7.545, 4.993, 18.817], [0.572, 4.341, 18.784], [8.586, 8.58, 14.886], [5.942, 4.834, 14.841], [9.555, 8.634, 16.751], [6.265, 8.999, 16.066], [4.124, 9.92, 14.006], [5.067, 8.258, 16.865], [7.812, 7.74, 12.451], [4.088, 4.4, 18.828], [5.395, 6.68, 12.215], [6.432, 3.877, 13.486]]}, "run_times": ["melt and quench of 2 cells with the learned potential PET-MAD, 64 runs (172 atoms): 2,081 to 5,936 s each on 4 vCPUs (AMD EPYC, Intel Xeon).", "r²SCAN relaxation, 128 runs (172 atoms): 104 to 733 s each on 16 vCPUs (AMD EPYC, Intel Xeon).", "HSE06 single point, 4 runs (172 atoms): 557 to 805 s each on 16 vCPUs (AMD EPYC)."]}